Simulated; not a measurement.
{"material": "P2₁/c La₂SiO₅(100) on Pnma GeSe(100)", "family": "junctions of semiconductors and insulators", "design": {"substrate": "GeSe", "film": "La2SiO5", "fit": 1}, "method": "One abrupt interface between two stoichiometric slabs in vacuum, at 0 K, with the film strained to the substrate. Indices are on the axes of each space group's standard setting. Each crystal was relaxed beforehand in r²SCAN+rVV10 in VASP. The learned potential PET-MAD ranked its faces and endings, and with D3 chose the arrangement, and but for magnetic metals and some other magnets set the film's thinning and inner displacements and each slab's far face, which DFT holds as they are. r²SCAN+rVV10 in our DFT code (PAW, 480 eV, dipole correction) relaxed up to 6 Å on each side of the interface, and the same atoms of each slab alone, for up to three pairs of endings. The values are those of the pair with the highest work of separation less the cost of its two cuts, which is the potential's less what the bare slabs gain in DFT. Band edges are those of the unstrained bulk crystals in HSE06, plus any spin–orbit shift from r²SCAN in VASP, lined up by the atoms' potentials in each slab's middle, and followed to the interface along any field there.", "check_against_measurements": {"summary": "The valence offsets were compared with published measurements on 103 pairs, whatever face was measured, and the conduction offsets on 40, many of them derived from measured gaps. They were 0.91 and 0.93 eV off (root mean square). Half of the valence offsets were within 0.38 eV, but 19 missed by over 1 eV, and the worst by 3.9 eV. Sorted afterwards, those with a face that is said to be made neutral by a partly filled plane, or with a warning of a field, did no better than predicting no change, and those with a gap of over 6 eV were about 1.2 eV off. The work and the dipole are unchecked. About a fifth of the library was added after this comparison: most of its magnets, ordered alloys and semimetals, every crystal of over 24 atoms, and those with Pr, Nd or a noble gas.", "properties": {"valence offset": {"bar": "missed, with a mean error in a change of 0.92 eV, against a bar of 0.35 and 1.76 for predicting no change", "least_change_taken_as_resolved": "0.95 eV"}, "conduction offset": {"bar": "missed, with a mean error in a change of 0.70 eV, against a bar of 0.35 and 1.42 for predicting no change", "least_change_taken_as_resolved": "0.95 eV"}}}, "warnings": ["Only those faces of La₂SiO₅ that have small cells were tried, so it may have one of lower energy.", "Nothing tests how far the two crystals would react in time, or whether this interface could be grown. Other faces, endings or oxygen contents can give very different values."], "caution": "Some of these results are doubtful; see the notes after them.", "substrate": {"formula": "GeSe", "space_group": "Pnma", "lattice_lengths_A": [10.904, 3.785, 4.571], "face": "(100)", "cells_in_the_ending": 1, "outer_planes_before_relaxing": "GeSe, GeSe at 2.6 Å", "on_the_relaxed_bare_face": "each element's outermost atom lies at a depth of 0.0 Å for Ge and 0.2 Å for Se", "hse06_gap_eV": 1.33, "r2scan_rvv10_gap_without_spin_orbit_coupling_eV": 1.04, "spin_orbit_coupling_included": true, "bare_ionisation_energy_eV": 4.96, "bare_electron_affinity_eV": 3.63}, "film": {"formula": "La2SiO5", "space_group": "P2_1/c", "lattice_lengths_A": [9.279, 7.502, 7.012], "face": "(100)", "cells_in_the_ending": 1, "outer_planes_before_relaxing": "La₂O₂, O₂ at 0.4 Å, Si₂O₂ at 1.0 Å, O₄ at 2.6 Å", "on_the_relaxed_bare_face": "each element's outermost atom lies at a depth of 0.0 Å for O, 0.1 Å for La and 0.7 Å for Si", "note": "The lattice lengths are the unstrained crystal's, and the bare levels the strained film's.", "hse06_gap_eV": 6.24, "r2scan_rvv10_gap_without_spin_orbit_coupling_eV": 5.07, "spin_orbit_coupling_included": true, "bare_ionisation_energy_eV": 6.02, "bare_electron_affinity_eV": -0.22}, "fit": "2 cells of La₂SiO₅(100) on 6 of GeSe(100), with [010] along [010], in 103.8 Å² and 312 atoms; the film is strained by +0.9% and −2.2% in the plane and +0.9% along its normal", "values": {"valence_offset_eV": -2.74, "conduction_offset_eV": 2.17, "work_of_separation_J_per_m2": 0.68, "shortest_distance_across_A": 1.91, "interface_dipole_eV": -1.69, "alignment": "straddling (type I), with the lower conduction edge in GeSe and the higher valence edge in GeSe"}, "standard_errors": {}, "definitions": {"valence_offset_eV": "The film's valence edge less the substrate's.", "conduction_offset_eV": "The film's conduction edge less the substrate's.", "work_of_separation_J_per_m2": "The energy to part the interface into two relaxed slabs, with the film still strained.", "shortest_distance_across_A": "The shortest distance between an atom of the substrate and one of the film.", "interface_dipole_eV": "How far joining raises the film's levels against the substrate's, from where a common vacuum level puts them."}, "search": ["the learned potential PET-MAD, with D3's dispersion, relaxed 32 placings, and has a work of separation of 0.67 J/m² for this one", "GeSe ends, before relaxing and in one cell of its face, in GeSe, GeSe at 2.6 Å", "La₂SiO₅ ends, before relaxing and in one cell of its face, in La₂O₂, O₂ at 0.4 Å, Si₂O₂ at 1.0 Å, O₄ at 2.6 Å"], "other_endings": [], "bonding": "shortest distance across 1.91 Å (O–Ge, the film's atom first); contacts within 1.17 times their covalent radii and 0.7 Å of both atoms' shortest: O–Ge 1.9 per nm² at 1.91–1.93 Å, La–Se 3.9 per nm² at 3.19–3.62 Å, La–Ge 3.9 per nm² at 3.25–3.58 Å", "structure": {"cell_A": [[7.571, 0.0, 0.0], [0.0, 13.713, 0.0], [0.0, 0.0, 67.2]], "symbols": "Ge Se Se Ge Ge Se Se Ge Ge Se Se Ge Ge Se Se Ge Ge Se Se Ge Ge Se Se Ge Ge Se Se Ge Ge Se Se Ge Ge Se Se Ge Ge Se Se Ge Ge Se Se Ge Ge Se Se Ge Ge Se Se Ge Ge Se Se Ge Ge Se Se Ge Ge Se Se Ge Ge Se Se Ge Ge Se Se Ge Ge Se Se Ge Ge Se Se Ge Ge Se Se Ge Ge Se Se Ge Ge Se Se Ge Ge Se Se Ge Ge Se Se Ge Ge Se Se Ge Ge Se Se Ge Ge Se Se Ge Ge Se Se Ge Ge Se Se Ge O O La La O O Si Si O O O O O O La La La La O O O O O O Si Si O O La La O O O O La La O O Si Si O O O O O O La La La La O O O O O O Si Si O O La La O O O O La La O O Si Si O O O O O O La La La La O O O O O O Si Si O O La La O O O O La La O O Si Si O O O O O O La La La La O O O O O O Si Si O O La La O O O O La La O O Si Si O O O O O O La La La La O O O O O O Si Si O O La La O O O O La La O O Si Si O O O O O O La La La La O O O O O O Si Si O O La La O O", "substrate_atoms": 120, "positions_from_the_learned_potential_A": [[2.83, 2.82, 7.63], [0.94, 4.54, 7.84], [2.84, 2.26, 10.1], [0.94, 0.55, 10.31], [2.84, 4.04, 13.14], [0.95, 2.34, 13.41], [2.84, 0.05, 15.64], [0.95, 1.75, 15.91], [2.84, 2.82, 18.59], [0.95, 4.52, 18.86], [2.84, 2.23, 21.09], [0.95, 0.53, 21.36], [2.84, 4.04, 24.05], [0.95, 2.34, 24.31], [2.84, 0.05, 26.54], [0.95, 1.75, 26.81], [2.92, 3.03, 29.49], [0.94, 4.67, 29.82], [2.86, 2.32, 32.02], [1.03, 0.6, 32.15], [2.83, 7.39, 7.63], [0.94, 9.11, 7.84], [2.84, 6.83, 10.1], [0.94, 5.12, 10.31], [2.84, 8.61, 13.14], [0.95, 6.91, 13.41], [2.84, 4.62, 15.64], [0.95, 6.33, 15.91], [2.84, 7.39, 18.59], [0.95, 9.09, 18.86], [2.84, 6.81, 21.09], [0.95, 5.1, 21.36], [2.84, 8.61, 24.05], [0.95, 6.91, 24.31], [2.84, 4.62, 26.54], [0.95, 6.33, 26.81], [2.88, 7.5, 29.6], [0.92, 9.23, 29.8], [2.72, 7.04, 32.15], [0.97, 5.21, 32.21], [2.83, 11.96, 7.63], [0.94, 13.68, 7.84], [2.84, 11.4, 10.1], [0.94, 9.69, 10.31], [2.84, 13.18, 13.14], [0.95, 11.48, 13.41], [2.84, 9.19, 15.64], [0.95, 10.9, 15.91], [2.84, 11.96, 18.59], [0.95, 13.66, 18.86], [2.84, 11.38, 21.09], [0.95, 9.67, 21.36], [2.84, 13.18, 24.05], [0.95, 11.48, 24.31], [2.84, 9.19, 26.54], [0.95, 10.9, 26.81], [2.88, 11.98, 29.65], [0.95, 13.68, 29.78], [2.86, 11.42, 32.24], [0.91, 9.69, 32.19], [6.62, 2.82, 7.63], [4.73, 4.54, 7.84], [6.62, 2.26, 10.1], [4.73, 0.55, 10.31], [6.62, 4.04, 13.14], [4.73, 2.34, 13.41], [6.62, 0.05, 15.64], [4.73, 1.75, 15.91], [6.62, 2.82, 18.59], [4.73, 4.52, 18.86], [6.62, 2.23, 21.09], [4.73, 0.53, 21.36], [6.62, 4.04, 24.05], [4.73, 2.34, 24.31], [6.62, 0.05, 26.54], [4.73, 1.75, 26.81], [6.54, 2.99, 29.61], [4.74, 4.64, 29.95], [6.66, 2.27, 32.16], [4.73, 0.55, 32.27], [6.62, 7.39, 7.63], [4.73, 9.11, 7.84], [6.62, 6.83, 10.1], [4.73, 5.12, 10.31], [6.62, 8.61, 13.14], [4.73, 6.91, 13.41], [6.62, 4.62, 15.64], [4.73, 6.33, 15.91], [6.62, 7.39, 18.59], [4.73, 9.09, 18.86], [6.62, 6.81, 21.09], [4.73, 5.1, 21.36], [6.62, 8.61, 24.05], [4.73, 6.91, 24.31], [6.62, 4.62, 26.54], [4.73, 6.33, 26.81], [6.5, 7.55, 29.47], [4.71, 9.18, 29.82], [6.63, 6.89, 32.13], [4.67, 5.67, 33.26], [6.62, 11.96, 7.63], [4.73, 13.68, 7.84], [6.62, 11.4, 10.1], [4.73, 9.69, 10.31], [6.62, 13.18, 13.14], [4.73, 11.48, 13.41], [6.62, 9.19, 15.64], [4.73, 10.9, 15.91], [6.62, 11.96, 18.59], [4.73, 13.66, 18.86], [6.62, 11.38, 21.09], [4.73, 9.67, 21.36], [6.62, 13.18, 24.05], [4.73, 11.48, 24.31], [6.62, 9.19, 26.54], [4.73, 10.9, 26.81], [6.58, 11.95, 29.68], [4.73, 0.01, 29.79], [6.66, 11.54, 32.2], [4.85, 9.82, 32.95], [1.21, 3.98, 59.47], [0.82, 7.41, 59.46], [3.57, 3.86, 59.51], [6.04, 7.28, 59.51], [3.33, 6.12, 59.57], [6.28, 2.69, 59.57], [7.3, 3.77, 58.89], [2.31, 7.2, 58.89], [3.32, 1.65, 58.82], [6.28, 5.08, 58.83], [7.53, 3.5, 57.25], [2.08, 6.92, 57.25], [3.81, 3.92, 57.24], [5.79, 7.34, 57.25], [3.86, 1.6, 56.36], [5.75, 5.02, 56.35], [1.9, 4.76, 56.1], [0.14, 1.33, 56.1], [1.97, 2.51, 55.22], [0.07, 5.94, 55.21], [5.67, 2.81, 55.12], [3.94, 6.23, 55.12], [2.37, 4.83, 53.64], [7.24, 1.41, 53.63], [6.11, 2.6, 53.56], [3.5, 6.03, 53.56], [2.63, 7.27, 52.95], [6.97, 3.86, 52.97], [1.74, 2.68, 52.77], [0.29, 6.12, 52.76], [4.87, 2.33, 52.59], [4.75, 5.8, 52.58], [0.95, 1.13, 50.97], [1.07, 4.51, 50.98], [4.08, 7.63, 50.79], [5.52, 4.19, 50.8], [3.19, 3.04, 50.6], [6.42, 6.46, 50.59], [7.28, 0.86, 49.99], [2.32, 4.29, 50.0], [3.45, 5.49, 49.93], [6.15, 2.05, 49.92], [0.12, 7.53, 48.42], [1.9, 4.08, 48.43], [3.88, 0.94, 48.33], [5.72, 4.38, 48.34], [3.85, 5.57, 47.45], [5.75, 2.14, 47.45], [1.97, 1.85, 47.24], [0.07, 5.28, 47.24], [1.94, 6.48, 46.35], [0.1, 3.04, 46.34], [5.7, 6.75, 46.27], [3.92, 3.34, 46.26], [2.37, 1.93, 44.76], [7.24, 5.37, 44.76], [6.11, 6.56, 44.69], [3.5, 3.13, 44.68], [2.63, 4.37, 44.08], [6.97, 0.96, 44.09], [1.74, 6.64, 43.89], [0.29, 3.23, 43.89], [4.87, 6.29, 43.72], [4.75, 2.91, 43.7], [0.95, 5.09, 42.09], [1.07, 1.62, 42.1], [4.08, 4.73, 41.92], [5.52, 1.3, 41.92], [3.19, 7.0, 41.73], [6.42, 3.56, 41.71], [7.28, 4.82, 41.12], [2.32, 1.39, 41.12], [3.45, 2.59, 41.05], [6.15, 6.01, 41.05], [0.18, 4.64, 39.57], [1.88, 1.19, 39.57], [3.86, 4.94, 39.47], [5.75, 1.45, 39.48], [3.92, 2.68, 38.57], [5.75, 6.08, 38.57], [1.98, 5.8, 38.33], [0.11, 2.38, 38.35], [2.0, 3.56, 37.45], [0.09, 6.99, 37.47], [5.88, 3.87, 37.57], [3.91, 7.24, 37.28], [2.34, 5.84, 35.75], [7.19, 2.51, 35.84], [6.04, 3.69, 35.91], [3.41, 7.1, 35.73], [2.43, 1.22, 35.26], [6.78, 4.98, 35.29], [2.24, 3.49, 35.1], [0.15, 7.03, 35.11], [4.53, 3.37, 35.46], [4.69, 6.88, 34.75], [1.21, 10.84, 59.47], [0.82, 0.55, 59.46], [3.57, 10.71, 59.51], [6.04, 0.42, 59.51], [3.33, 12.98, 59.57], [6.28, 9.54, 59.57], [7.3, 10.63, 58.89], [2.31, 0.34, 58.89], [3.32, 8.51, 58.82], [6.28, 11.93, 58.83], [7.53, 10.36, 57.25], [2.08, 0.06, 57.25], [3.81, 10.77, 57.24], [5.79, 0.49, 57.25], [3.86, 8.45, 56.36], [5.75, 11.88, 56.35], [1.9, 11.61, 56.1], [0.14, 8.18, 56.1], [1.97, 9.36, 55.22], [0.07, 12.8, 55.21], [5.67, 9.66, 55.12], [3.94, 13.09, 55.12], [2.37, 11.68, 53.64], [7.24, 8.27, 53.63], [6.11, 9.46, 53.56], [3.5, 12.88, 53.56], [2.63, 0.41, 52.95], [6.97, 10.72, 52.97], [1.74, 9.54, 52.77], [0.29, 12.98, 52.76], [4.87, 9.19, 52.59], [4.75, 12.66, 52.58], [0.95, 7.99, 50.97], [1.07, 11.37, 50.98], [4.08, 0.77, 50.79], [5.52, 11.05, 50.8], [3.19, 9.9, 50.6], [6.42, 13.31, 50.59], [7.28, 7.72, 49.99], [2.32, 11.15, 50.0], [3.45, 12.34, 49.93], [6.15, 8.9, 49.92], [0.12, 0.67, 48.42], [1.9, 10.94, 48.43], [3.88, 7.8, 48.33], [5.72, 11.24, 48.34], [3.85, 12.43, 47.45], [5.75, 9.0, 47.45], [1.97, 8.71, 47.24], [0.07, 12.13, 47.24], [1.94, 13.34, 46.35], [0.1, 9.9, 46.34], [5.7, 13.6, 46.27], [3.92, 10.19, 46.26], [2.37, 8.79, 44.76], [7.24, 12.23, 44.76], [6.11, 13.42, 44.69], [3.5, 9.99, 44.68], [2.63, 11.23, 44.08], [6.97, 7.82, 44.09], [1.74, 13.5, 43.89], [0.29, 10.08, 43.89], [4.87, 13.15, 43.72], [4.75, 9.76, 43.7], [0.95, 11.95, 42.09], [1.07, 8.47, 42.1], [4.08, 11.59, 41.92], [5.52, 8.15, 41.92], [3.19, 0.15, 41.73], [6.42, 10.42, 41.71], [7.28, 11.68, 41.12], [2.32, 8.25, 41.12], [3.45, 9.45, 41.05], [6.15, 12.86, 41.05], [0.11, 11.46, 39.55], [1.9, 8.04, 39.56], [3.87, 11.74, 39.46], [5.71, 8.33, 39.47], [3.85, 9.51, 38.58], [5.69, 12.96, 38.55], [1.94, 12.68, 38.37], [0.03, 9.23, 38.36], [1.91, 10.37, 37.53], [0.04, 0.14, 37.46], [5.68, 10.67, 37.33], [3.75, 0.5, 37.53], [2.67, 12.52, 35.99], [7.16, 9.22, 35.78], [6.16, 10.53, 35.77], [3.52, 0.2, 35.9], [2.43, 8.32, 35.33], [7.25, 11.68, 35.4], [1.9, 10.55, 35.18], [7.3, 0.28, 35.11], [4.85, 10.4, 34.81], [5.02, 0.09, 35.32]], "relaxed_positions_A": [[2.83, 2.82, 7.63], [0.94, 4.54, 7.84], [2.84, 2.26, 10.1], [0.94, 0.55, 10.31], [2.84, 4.04, 13.14], [0.95, 2.34, 13.41], [2.84, 0.05, 15.64], [0.95, 1.75, 15.91], [2.84, 2.82, 18.59], [0.95, 4.52, 18.86], [2.84, 2.23, 21.09], [0.95, 0.53, 21.36], [2.84, 4.04, 24.05], [0.95, 2.34, 24.31], [2.84, 0.05, 26.54], [0.95, 1.75, 26.81], [2.92, 3.01, 29.46], [0.93, 4.64, 29.79], [2.86, 2.32, 31.98], [1.04, 0.61, 32.13], [2.83, 7.39, 7.63], [0.94, 9.11, 7.84], [2.84, 6.83, 10.1], [0.94, 5.12, 10.31], [2.84, 8.61, 13.14], [0.95, 6.91, 13.41], [2.84, 4.62, 15.64], [0.95, 6.33, 15.91], [2.84, 7.39, 18.59], [0.95, 9.09, 18.86], [2.84, 6.81, 21.09], [0.95, 5.1, 21.36], [2.84, 8.61, 24.05], [0.95, 6.91, 24.31], [2.84, 4.62, 26.54], [0.95, 6.33, 26.81], [2.89, 7.49, 29.58], [0.91, 9.22, 29.78], [2.73, 7.04, 32.1], [1.0, 5.21, 32.19], [2.83, 11.96, 7.63], [0.94, 13.68, 7.84], [2.84, 11.4, 10.1], [0.94, 9.69, 10.31], [2.84, 13.18, 13.14], [0.95, 11.48, 13.41], [2.84, 9.19, 15.64], [0.95, 10.9, 15.91], [2.84, 11.96, 18.59], [0.95, 13.66, 18.86], [2.84, 11.38, 21.09], [0.95, 9.67, 21.36], [2.84, 13.18, 24.05], [0.95, 11.48, 24.31], [2.84, 9.19, 26.54], [0.95, 10.9, 26.81], [2.88, 11.95, 29.64], [0.96, 13.67, 29.76], [2.85, 11.41, 32.22], [0.87, 9.73, 32.17], [6.62, 2.82, 7.63], [4.73, 4.54, 7.84], [6.62, 2.26, 10.1], [4.73, 0.55, 10.31], [6.62, 4.04, 13.14], [4.73, 2.34, 13.41], [6.62, 0.05, 15.64], [4.73, 1.75, 15.91], [6.62, 2.82, 18.59], [4.73, 4.52, 18.86], [6.62, 2.23, 21.09], [4.73, 0.53, 21.36], [6.62, 4.04, 24.05], [4.73, 2.34, 24.31], [6.62, 0.05, 26.54], [4.73, 1.75, 26.81], [6.53, 2.96, 29.59], [4.74, 4.64, 29.89], [6.64, 2.26, 32.14], [4.71, 0.54, 32.25], [6.62, 7.39, 7.63], [4.73, 9.11, 7.84], [6.62, 6.83, 10.1], [4.73, 5.12, 10.31], [6.62, 8.61, 13.14], [4.73, 6.91, 13.41], [6.62, 4.62, 15.64], [4.73, 6.33, 15.91], [6.62, 7.39, 18.59], [4.73, 9.09, 18.86], [6.62, 6.81, 21.09], [4.73, 5.1, 21.36], [6.62, 8.61, 24.05], [4.73, 6.91, 24.31], [6.62, 4.62, 26.54], [4.73, 6.33, 26.81], [6.5, 7.52, 29.48], [4.72, 9.18, 29.78], [6.64, 6.87, 32.11], [4.68, 5.66, 33.26], [6.62, 11.96, 7.63], [4.73, 13.68, 7.84], [6.62, 11.4, 10.1], [4.73, 9.69, 10.31], [6.62, 13.18, 13.14], [4.73, 11.48, 13.41], [6.62, 9.19, 15.64], [4.73, 10.9, 15.91], [6.62, 11.96, 18.59], [4.73, 13.66, 18.86], [6.62, 11.38, 21.09], [4.73, 9.67, 21.36], [6.62, 13.18, 24.05], [4.73, 11.48, 24.31], [6.62, 9.19, 26.54], [4.73, 10.9, 26.81], [6.57, 11.96, 29.62], [4.71, 0.01, 29.76], [6.64, 11.56, 32.13], [4.85, 9.81, 32.91], [1.21, 3.99, 59.46], [0.82, 7.41, 59.46], [3.57, 3.86, 59.51], [6.04, 7.28, 59.51], [3.33, 6.12, 59.57], [6.28, 2.69, 59.56], [7.3, 3.78, 58.88], [2.31, 7.2, 58.89], [3.32, 1.66, 58.82], [6.28, 5.08, 58.82], [7.53, 3.5, 57.25], [2.08, 6.92, 57.25], [3.81, 3.92, 57.24], [5.79, 7.35, 57.24], [3.86, 1.6, 56.35], [5.75, 5.03, 56.35], [1.9, 4.76, 56.09], [0.14, 1.33, 56.1], [1.97, 2.51, 55.22], [0.07, 5.95, 55.21], [5.67, 2.81, 55.12], [3.94, 6.24, 55.11], [2.37, 4.83, 53.63], [7.24, 1.42, 53.63], [6.11, 2.61, 53.56], [3.5, 6.03, 53.56], [2.63, 7.27, 52.95], [6.97, 3.86, 52.97], [1.74, 2.69, 52.76], [0.29, 6.13, 52.76], [4.87, 2.34, 52.59], [4.75, 5.81, 52.58], [0.95, 1.13, 50.97], [1.07, 4.52, 50.97], [4.08, 7.63, 50.79], [5.52, 4.19, 50.79], [3.19, 3.05, 50.6], [6.42, 6.46, 50.59], [7.28, 0.86, 49.99], [2.32, 4.29, 50.0], [3.45, 5.49, 49.92], [6.15, 2.05, 49.92], [0.12, 7.53, 48.41], [1.9, 4.09, 48.42], [3.88, 0.94, 48.33], [5.72, 4.38, 48.34], [3.85, 5.57, 47.45], [5.75, 2.14, 47.44], [1.97, 1.86, 47.23], [0.07, 5.28, 47.23], [1.94, 6.48, 46.35], [0.1, 3.05, 46.34], [5.7, 6.75, 46.26], [3.92, 3.34, 46.25], [2.37, 1.93, 44.76], [7.24, 5.38, 44.75], [6.11, 6.57, 44.68], [3.5, 3.13, 44.68], [2.63, 4.38, 44.07], [6.97, 0.97, 44.09], [1.74, 6.65, 43.89], [0.29, 3.23, 43.88], [4.87, 6.3, 43.71], [4.75, 2.91, 43.7], [0.95, 5.09, 42.09], [1.07, 1.62, 42.1], [4.08, 4.74, 41.91], [5.52, 1.3, 41.92], [3.19, 7.01, 41.72], [6.42, 3.56, 41.71], [7.28, 4.82, 41.11], [2.32, 1.4, 41.12], [3.45, 2.59, 41.05], [6.15, 6.01, 41.04], [0.18, 4.64, 39.56], [1.88, 1.19, 39.56], [3.85, 4.94, 39.45], [5.76, 1.46, 39.46], [3.92, 2.68, 38.57], [5.75, 6.08, 38.58], [1.98, 5.81, 38.31], [0.1, 2.39, 38.33], [2.0, 3.57, 37.44], [0.08, 6.99, 37.45], [5.86, 3.88, 37.53], [3.92, 7.25, 37.27], [2.35, 5.85, 35.72], [7.19, 2.52, 35.81], [6.03, 3.69, 35.88], [3.42, 7.1, 35.71], [2.42, 1.23, 35.24], [6.75, 4.99, 35.23], [2.22, 3.5, 35.08], [0.15, 7.04, 35.1], [4.52, 3.36, 35.4], [4.7, 6.89, 34.72], [1.21, 10.84, 59.46], [0.82, 0.55, 59.46], [3.57, 10.72, 59.51], [6.04, 0.43, 59.51], [3.33, 12.98, 59.57], [6.28, 9.55, 59.56], [7.3, 10.63, 58.88], [2.31, 0.35, 58.89], [3.32, 8.51, 58.82], [6.28, 11.94, 58.82], [7.53, 10.36, 57.25], [2.08, 0.07, 57.25], [3.81, 10.78, 57.24], [5.79, 0.49, 57.24], [3.86, 8.46, 56.35], [5.75, 11.88, 56.35], [1.9, 11.61, 56.09], [0.14, 8.19, 56.1], [1.97, 9.37, 55.22], [0.07, 12.8, 55.21], [5.67, 9.67, 55.12], [3.94, 13.09, 55.11], [2.37, 11.69, 53.63], [7.24, 8.27, 53.63], [6.11, 9.46, 53.56], [3.5, 12.89, 53.56], [2.63, 0.42, 52.95], [6.97, 10.72, 52.97], [1.74, 9.54, 52.76], [0.29, 12.98, 52.76], [4.87, 9.19, 52.59], [4.75, 12.66, 52.58], [0.95, 7.99, 50.97], [1.07, 11.37, 50.97], [4.08, 0.78, 50.79], [5.52, 11.05, 50.79], [3.19, 9.9, 50.6], [6.42, 13.32, 50.59], [7.28, 7.72, 49.99], [2.32, 11.15, 50.0], [3.45, 12.35, 49.92], [6.15, 8.91, 49.92], [0.12, 0.68, 48.41], [1.9, 10.94, 48.42], [3.88, 7.8, 48.33], [5.72, 11.24, 48.34], [3.85, 12.43, 47.45], [5.75, 9.0, 47.44], [1.97, 8.71, 47.23], [0.07, 12.14, 47.23], [1.94, 13.34, 46.35], [0.1, 9.9, 46.34], [5.7, 13.61, 46.26], [3.92, 10.2, 46.25], [2.37, 8.79, 44.76], [7.24, 12.23, 44.75], [6.11, 13.42, 44.68], [3.5, 9.99, 44.68], [2.63, 11.23, 44.07], [6.97, 7.82, 44.09], [1.74, 13.5, 43.89], [0.29, 10.09, 43.88], [4.87, 13.15, 43.71], [4.75, 9.77, 43.7], [0.95, 11.95, 42.09], [1.07, 8.48, 42.1], [4.08, 11.59, 41.91], [5.52, 8.15, 41.92], [3.19, 0.15, 41.72], [6.42, 10.42, 41.71], [7.28, 11.68, 41.11], [2.32, 8.25, 41.12], [3.45, 9.45, 41.05], [6.15, 12.87, 41.04], [0.11, 11.46, 39.54], [1.9, 8.04, 39.54], [3.86, 11.74, 39.44], [5.72, 8.33, 39.45], [3.85, 9.5, 38.58], [5.7, 12.96, 38.55], [1.95, 12.69, 38.35], [0.04, 9.24, 38.34], [1.92, 10.38, 37.51], [0.04, 0.14, 37.44], [5.66, 10.69, 37.29], [3.77, 0.5, 37.49], [2.66, 12.54, 35.96], [7.16, 9.22, 35.77], [6.16, 10.53, 35.73], [3.53, 0.22, 35.86], [2.44, 8.33, 35.29], [7.25, 11.67, 35.34], [1.91, 10.55, 35.18], [7.32, 0.28, 35.1], [4.86, 10.39, 34.75], [5.01, 0.1, 35.25]], "largest_force_eV_per_A": 0.017}, "notes_on_the_results": {"warnings": ["The calculated cell of GeSe differs in shape from its measured one by over 5%, so the fit and the strains may not be the real crystal's."]}, "run_times": ["structure search with the learned potential PET-MAD and D3 (312 atoms): 614 s on 16 vCPUs (Intel Xeon).", "r²SCAN+rVV10 potentials and edges of a bulk crystal in our DFT code, 2 runs (8 to 32 atoms): 7 to 19 s each on 16 vCPUs (AMD EPYC, Intel Xeon).", "HSE06 band edges of a bulk crystal in our DFT code (8 atoms): 10 s on 16 vCPUs (AMD EPYC).", "HSE06 band edges of a bulk crystal in our DFT code (32 atoms): 12 s on 60 vCPUs (AMD EPYC).", "r²SCAN+rVV10 relaxation of a slab in our DFT code, 3 runs (120 to 312 atoms): 201 to 2,810 s each on 16 vCPUs (AMD EPYC).", "r²SCAN+rVV10 single point of a slab in our DFT code (312 atoms): 669 s on 60 vCPUs (Intel Xeon).", "r²SCAN+rVV10 single point of a slab in our DFT code, 2 runs (120 to 192 atoms): 192 to 285 s each on 16 vCPUs (Intel Xeon)."]}